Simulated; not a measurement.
{"formula": "Cs2PbCl6", "space_group": "Fm-3m", "property": "spin–orbit splittings at the band edges", "method": {"name": "r²SCAN with spin–orbit coupling", "program": "dft", "known_error": "In our tests on 11 semiconductors with no atom heavier than tellurium, r²SCAN's split-off energies were typically 5% under the measured ones (in Carrier and Wei, arXiv:cond-mat/0403409), while its gaps are usually too narrow, and its spin splittings have had only one test against measurement (Sakano et al., arXiv:1205.3005)."}, "notes": ["The bands, and so the gap, were made self-consistent with spin–orbit coupling, with no atom moved.", "The crystal has an inversion, which with time reversal keeps every level twofold, so no band's spins are split.", "The remaining notes are on the crystal's structure and ground state.", "The gap of a halide in r²SCAN+rVV10 is typically 25 to 35% too narrow, by our tests."], "caution": "Some of these results are doubtful; see the notes after them.", "structure": {"cell": {"a": 10.363}, "sites": [["Cs", "8c", 0.25, 0.25, 0.25], ["Pb", "4a", 0, 0, 0], ["Cl", "24e", 0.2454, 0, 0]], "relaxed_in": "r²SCAN+rVV10", "starting_structure": "a measured one from the Crystallography Open Database"}, "values": {"r²SCAN_gap_without_the_coupling_eV": 1.61, "r²SCAN_gap_with_the_coupling_eV": 1.62, "valence_top_at": "Γ", "conduction_bottom_at": "Γ", "valence_spin_splitting_meV": 0, "valence_spin_splitting_coefficient_α_eV_Å": 0, "conduction_spin_splitting_meV": 0, "conduction_spin_splitting_coefficient_α_eV_Å": 0}, "ground_state": {"method": "r²SCAN+rVV10", "program": "dft", "energy_above_hull_meV_per_atom": 0, "magnetic_order": "none"}, "notes_on_the_results": {"notes": ["Without the coupling, the valence edge at Γ is a threefold level. With it, the second pair of levels there lies under 1 meV lower than the first, and the third 70 meV lower. The closest fit to one threefold level has a split-off energy of 70 meV. That doesn't count as a value, since without the coupling another level lies 307 meV lower, and the coupling here may be strong enough to mingle the two.", "Without the coupling, the conduction edge isn't a threefold level that lies clear of the other bands, so it gets no split-off energy."]}, "run_times": {"this_property": ["r²SCAN single point, 2 runs (9 atoms): 6 s (4×4×4 k-mesh) and 6 s (5×5×5 k-mesh) on 4 vCPUs (AMD EPYC).", "r²SCAN single point with band energies, 2 runs (9 atoms, 4×4×4 k-mesh): 5 s (bands at 2 k-points) and 9 s (bands at 20 k-points) on 4 vCPUs (AMD EPYC).", "r²SCAN+SOC single point with band energies (9 atoms, 4×4×4 k-mesh, with a search for the band edges over many further k-points): 6 s on 16 vCPUs (AMD EPYC).", "Together these used 3.3 vCPU-minutes."]}}